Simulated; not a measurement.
{"formula": "NiMnSe2", "space_group": "P-3m1", "property": "band gap and magnetic moments under pressure", "method": {"name": "r²SCAN, from cells of slightly less and more volume with the shape and atoms relaxed, at 0 K", "program": "dft", "known_error": "In our tests of r²SCAN on nine mostly stiff crystals without moments, the gap's dE/d ln V was on average 1.0 eV from the measured one and its dE/dP 7 meV per GPa, though a soft crystal's error per GPa can be many times that, and those tests say nothing of a magnet's slopes."}, "notes": ["The remaining notes are on the crystal's structure and ground state.", "r²SCAN's large moments can open a gap in a chalcogenide or pnictide of Fe, Co or Ni that is really a metal, as FeSe is, though a real gap may also be over twice as wide.", "r²SCAN can choose the wrong magnetic order, or give one to a crystal that really has none."], "values": {"gap_slope_with_pressure_meV_per_GPa": -26.2, "gap_slope_with_log_volume_eV": 2.13, "least_direct_gap_slope_with_log_volume_eV": 1.9, "log_moment_slope_with_log_volume": 0.43, "hydrostatic_bulk_modulus_GPa": 81.3}, "structure": {"cell": {"a": 3.727, "c": 5.924}, "sites": [["Ni", "1a", 0, 0, 0], ["Mn", "1b", 0, 0, 0.5], ["Se", "2d", "1/3", "2/3", 0.2335]], "relaxed_in": "r²SCAN", "starting_structure": "a calculated one from the Alexandria database"}, "ground_state": {"method": "r²SCAN", "program": "dft", "energy_above_hull_meV_per_atom": 12, "band_gap_eV": 0.21, "magnetic_order": "ferrimagnetic"}, "notes_on_the_results": {"notes": ["With 1% less and more volume (steps of 0.01 in ln V), and the shape and atoms relaxed, in the same magnetic order, the pressure changes by +0.83 and −0.80 GPa, which is a bulk modulus of 81.3 GPa. Each 1% of volume changes a by 0.33% and c by 0.35%.", "The r²SCAN gap changes by −22 meV when squeezed and by +21 meV when stretched, so dE/d ln V is 2.13 eV and dE/dP is −26.2 meV per GPa.", "The least direct gap changes by −19 meV when squeezed and by +19 meV when stretched, so its dE/d ln V is 1.90 eV and its dE/dP is −23.3 meV per GPa.", "The integral of the spin density's size, which is 1.50 μB per atom, changes by −0.44% when squeezed and by +0.42% when stretched, so d ln m/d ln V is 0.43. The net moment doesn't change."]}, "run_times": {"this_property": ["r²SCAN relaxation in a fixed cell, 5 runs (4 atoms, 700 k-points, spin-polarised): from 9 s to 12 s (both of those: 1 step) on 16 vCPUs, summing to 51 s.", "r²SCAN single point with band energies, 3 runs (4 atoms, 700 k-points, bands at 212 k-points, spin-polarised): 17 to 19 s each on 4 vCPUs (AMD EPYC), summing to 54 s.", "Together these used 17 vCPU-minutes."]}}